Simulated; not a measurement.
{"material": "amorphous SiO₂/largely crystalline HfO₂ with an oxide layer of 75% Ge and 25% Nb", "family": "dipole layers between amorphous silica and largely crystalline hafnia", "design": {"dopant": "Nb", "codopant": "Ge", "share": 75}, "added_cations_1e14_per_cm2": {"Ge": 5.44, "Nb": 1.81}, "method": "Learned potentials made this structure. NEP89 quenched the two films, and PET-MAD relaxed them, and then, with every mass set to 25 u, melted the middle of the stack at 5000 K, held it at 3200 K for 4.5 ps, cooled it to 1400 K in 9 ps and then to 100 K, and relaxed it. r²SCAN at 500 eV (PAW, Γ point, dipole correction) then relaxed it for up to 12 steps, towards 0.12 eV/Å. Atoms tagged 0 stayed where the potentials put them, and those tagged 2 moved as one body. The undoped stacks' and crystalline oxides' values were calculated beforehand in the DFT code, with the same PAW files. A threshold shift is the vacuum step of a blank, which is the same stack with a layer of HfO₂, less this stack's.", "check_against_measurements": "This method missed its check: for six elements, differences between mean shifts were 0.32 V off, where 0.25 was allowed and predicting no change gives 0.44. That supports a large change's direction, and not its size. The other quantities are unchecked. No measured shift was compared for Ge. No measured shift was compared for Nb.", "limits": "There is no silicon channel, gate metal or fixed charge, and the layer was put at the interface by hand. The potentials have no explicit long-range electrostatics. PET-MAD's energies favour large dipoles more than r²SCAN's do, so it probably exaggerates differences between layers. The slab's free faces can set its gap. The melt's height is fixed by an assumed volume for each oxide, which the added thickness mostly repeats.", "note": "This is one small glass. Its step scatters from glass to glass by 0.6 to 1.2 V, depending on the layer, so only the mean of many is a prediction. A state's shares are as the DFT code divides it among the atoms, and another division would give other shares.", "zero_of_the_shifts": "The blank only adds HfO₂ to HfO₂, which should shift nothing, yet its vacuum step lies 0.26 ± 0.05 V from that of the stack with no layer, for an unknown cause. So the zero of these shifts is unsure by about that much, and those from the blank were mostly more negative than the measured ones. This layer's mean shift is negative from the blank and positive from the stack with no layer, so the calculation doesn't show which way it moves a threshold.", "threshold_shift_of_all_cells_V": {"mean": -0.084, "standard_error": 0.078, "cells": 128, "mean_from_the_stack_with_no_layer": 0.18}, "r2SCAN": {"vacuum_step_hafnia_less_silica_eV": -0.875, "slab_gap_eV": 3.046, "highest_filled_state_shares": {"O": 0.95, "Si": 0.0, "Hf": 0.04, "Ge": 0.0, "Nb": 0.0}, "lowest_empty_state_shares": {"O": 0.33, "Si": 0.0, "Hf": 0.1, "Ge": 0.0, "Nb": 0.57}, "threshold_shift_V": -0.355, "largest_force_left_eV_per_angstrom": 0.088, "dopants": {"Ge": {"effective_coordination_number": 3.96, "oxygen_bond_angstrom": 1.752, "share_of_its_oxygens_on_Si": 0.17, "share_of_its_oxygens_on_Hf": 0.78}, "Nb": {"effective_coordination_number": 4.65, "oxygen_bond_angstrom": 1.92, "share_of_its_oxygens_on_Si": 0.09, "share_of_its_oxygens_on_Hf": 0.91}}, "Si_O_Si_bridges": 45, "oxygens_on_one_Si": 6, "O_O_bonds": 0}, "structure_from_the_learned_potentials": {"cell_angstrom": [10.5, 10.5, 29.0], "elements": "O Si O O Si Si O O O O O Si O Si O Si O O Si O O O O Si Si O Si O Si O Si O O O Si Si O O Si O O O Si O Si O Si Si Si O O O Si Si O O O Si O O O O O O O Si O O O O O O O O O Hf Hf O O O O O O O O Hf O O O O O O O Hf O O O O O O Hf Hf O O O O Hf O Hf Hf O O O Hf Hf O O O O Hf O O O Hf O Hf O O O Hf Hf Hf O Hf O Hf O Hf Hf Hf Hf O O Hf Ge Ge O O O O Ge O Ge O O Ge Nb O O O O O O O O O Nb O Ge", "tags": "1000001100100110001011011011110010101011100100010011000011100010000010102122111222221221122212122111122111111221111212211121222222222211112211111111111111111111111111111", "positions_angstrom": [[8.434, 9.323, 9.523], [5.124, 1.172, 6.11], [5.323, 3.706, 8.448], [8.865, 1.651, 5.813], [7.66, 2.62, 6.332], [10.136, 1.412, 6.783], [7.883, 0.937, 12.064], [3.38, 0.465, 10.558], [8.237, 4.099, 6.08], [4.528, 6.225, 8.454], [0.072, 0.144, 11.999], [8.641, 9.618, 7.94], [7.549, 8.554, 5.088], [3.582, 1.276, 11.986], [1.313, 4.834, 11.408], [0.167, 6.698, 8.474], [8.772, 8.165, 7.238], [3.753, 8.69, 8.915], [2.776, 9.944, 9.399], [9.89, 0.076, 7.662], [9.718, 4.181, 9.935], [5.165, 1.196, 12.386], [0.75, 8.021, 7.678], [8.762, 8.291, 12.937], [0.809, 9.203, 11.781], [2.434, 0.303, 7.974], [7.131, 8.835, 10.383], [7.564, 8.342, 11.853], [2.27, 3.691, 10.755], [3.317, 4.438, 9.83], [5.025, 7.752, 8.499], [9.002, 6.321, 5.27], [6.261, 2.078, 10.209], [10.246, 2.674, 7.812], [9.456, 1.284, 11.732], [6.013, 2.256, 8.645], [9.93, 2.588, 12.59], [3.163, 4.462, 7.051], [10.31, 2.778, 9.416], [0.607, 6.258, 14.426], [6.145, 10.078, 10.611], [3.552, 1.296, 5.73], [1.809, 5.321, 6.749], [1.804, 8.691, 13.011], [9.44, 5.14, 6.298], [1.423, 5.681, 8.302], [2.34, 0.419, 6.364], [10.343, 5.316, 10.909], [8.935, 7.883, 5.63], [7.305, 10.165, 7.216], [1.538, 9.256, 10.303], [10.113, 8.113, 12.062], [4.047, 4.688, 8.443], [1.264, 8.144, 6.129], [5.156, 1.198, 7.748], [0.493, 4.634, 6.028], [6.254, 7.771, 9.561], [6.406, 0.974, 11.37], [9.476, 1.599, 10.139], [9.471, 5.82, 7.776], [0.996, 1.225, 5.958], [10.416, 8.448, 5.225], [8.286, 7.075, 13.967], [2.024, 6.709, 5.882], [6.22, 2.295, 5.62], [6.49, 9.203, 6.167], [7.465, 2.416, 7.936], [5.609, 8.139, 7.023], [10.351, 6.708, 10.052], [2.268, 9.375, 5.842], [1.36, 2.673, 9.879], [5.518, 10.246, 5.433], [4.397, 5.128, 23.862], [0.401, 3.033, 18.174], [6.881, 10.377, 22.094], [8.356, 3.377, 23.481], [4.656, 7.138, 19.728], [5.713, 8.769, 20.328], [5.514, 7.739, 15.245], [1.632, 3.374, 22.095], [4.399, 8.626, 23.858], [6.878, 3.378, 22.098], [9.604, 3.386, 21.894], [4.4, 1.627, 23.858], [3.231, 8.685, 20.43], [5.766, 5.128, 22.388], [4.357, 10.379, 21.901], [0.399, 8.513, 20.072], [5.47, 2.22, 15.26], [1.632, 6.874, 22.097], [1.957, 1.622, 23.908], [9.651, 1.629, 23.847], [2.606, 1.769, 16.128], [0.518, 5.124, 22.38], [8.158, 1.278, 19.354], [7.211, 8.628, 23.909], [1.956, 5.122, 23.91], [5.519, 1.549, 20.184], [9.328, 4.139, 14.97], [4.621, 8.608, 18.122], [9.412, 9.939, 15.92], [0.521, 8.623, 22.378], [4.353, 6.879, 21.903], [0.305, 5.402, 20.085], [3.085, 1.607, 19.526], [10.202, 0.06, 17.811], [4.368, 10.288, 19.658], [1.035, 5.469, 17.106], [3.187, 5.845, 17.023], [0.522, 1.623, 22.377], [7.212, 1.626, 23.908], [10.218, 7.919, 16.047], [2.617, 6.951, 18.739], [9.432, 10.298, 19.721], [1.372, 1.318, 18.482], [1.957, 8.625, 23.909], [9.375, 5.39, 12.21], [6.88, 6.877, 22.099], [1.634, 10.375, 22.092], [7.394, 2.7, 15.208], [7.431, 3.278, 17.15], [8.507, 8.625, 19.317], [9.65, 5.13, 23.854], [4.274, 3.392, 19.752], [9.652, 8.626, 23.849], [8.357, 6.875, 23.482], [4.352, 3.382, 21.903], [9.604, 6.878, 21.893], [7.21, 5.127, 23.912], [3.102, 3.373, 23.487], [8.358, 10.376, 23.479], [5.769, 1.626, 22.387], [9.607, 10.378, 21.893], [3.104, 10.373, 23.485], [5.075, 5.982, 17.812], [6.964, 5.194, 18.045], [0.455, 1.142, 20.182], [9.803, 5.84, 16.051], [3.104, 6.873, 23.487], [5.77, 8.628, 22.386], [5.402, 9.344, 16.54], [8.396, 1.106, 15.585], [9.117, 5.722, 18.048], [9.092, 6.836, 19.786], [7.185, 7.42, 15.299], [9.058, 3.997, 13.205], [7.178, 6.325, 19.621], [1.069, 10.018, 15.289], [7.403, 3.507, 13.378], [4.814, 5.222, 20.345], [0.948, 4.58, 18.684], [5.77, 0.389, 17.914], [4.104, 2.786, 16.178], [2.74, 4.371, 18.697], [3.11, 2.815, 11.811], [2.57, 0.4, 14.956], [6.71, 1.98, 18.532], [2.355, 9.94, 18.364], [2.706, 0.783, 13.265], [2.717, 7.397, 15.773], [3.591, 4.383, 15.77], [9.038, 9.485, 13.976], [4.775, 2.855, 17.787], [3.986, 10.057, 15.435], [6.451, 3.675, 19.377], [7.566, 8.923, 16.27], [1.304, 7.904, 14.729], [7.587, 5.951, 16.15], [1.96, 8.49, 19.264]]}, "structure_after_r2SCAN": {"cell_angstrom": [10.5, 10.5, 29.0], "elements": "O Si O O Si Si O O O O O Si O Si O Si O O Si O O O O Si Si O Si O Si O Si O O O Si Si O O Si O O O Si O Si O Si Si Si O O O Si Si O O O Si O O O O O O O Si O O O O O O O O O Hf Hf O O O O O O O O Hf O O O O O O O Hf O O O O O O Hf Hf O O O O Hf O Hf Hf O O O Hf Hf O O O O Hf O O O Hf O Hf O O O Hf Hf Hf O Hf O Hf O Hf Hf Hf Hf O O Hf Ge Ge O O O O Ge O Ge O O Ge Nb O O O O O O O O O Nb O Ge", "tags": "1000001100100110001011011011110010101011100100010011000011100010000010102122111222221221122212122111122111111221111212211121222222222211112211111111111111111111111111111", "positions_angstrom": [[8.429, 9.333, 9.52], [5.124, 1.172, 6.11], [5.323, 3.706, 8.448], [8.865, 1.651, 5.813], [7.66, 2.62, 6.332], [10.136, 1.412, 6.783], [7.843, 0.904, 12.035], [3.359, 0.468, 10.529], [8.237, 4.099, 6.08], [4.528, 6.225, 8.454], [0.039, 0.158, 11.919], [8.641, 9.618, 7.94], [7.549, 8.554, 5.088], [3.553, 1.285, 11.946], [1.291, 4.829, 11.404], [0.167, 6.698, 8.474], [8.772, 8.165, 7.238], [3.753, 8.69, 8.915], [2.77, 9.94, 9.38], [9.89, 0.076, 7.662], [9.715, 4.191, 9.904], [5.125, 1.151, 12.368], [0.75, 8.021, 7.678], [8.733, 8.315, 12.878], [0.776, 9.225, 11.712], [2.434, 0.303, 7.974], [7.11, 8.85, 10.353], [7.521, 8.354, 11.82], [2.255, 3.693, 10.747], [3.283, 4.442, 9.805], [5.025, 7.752, 8.499], [9.002, 6.321, 5.27], [6.234, 2.086, 10.211], [10.246, 2.674, 7.812], [9.404, 1.279, 11.691], [6.013, 2.256, 8.645], [9.876, 2.578, 12.555], [3.163, 4.462, 7.051], [10.292, 2.776, 9.413], [0.525, 6.326, 14.297], [6.115, 10.087, 10.55], [3.552, 1.296, 5.73], [1.809, 5.321, 6.749], [1.781, 8.742, 12.93], [9.44, 5.14, 6.298], [1.423, 5.681, 8.302], [2.34, 0.419, 6.364], [10.329, 5.319, 10.887], [8.935, 7.883, 5.63], [7.305, 10.165, 7.216], [1.512, 9.259, 10.243], [10.084, 8.135, 12.011], [4.047, 4.688, 8.443], [1.264, 8.144, 6.129], [5.156, 1.198, 7.748], [0.493, 4.634, 6.028], [6.258, 7.764, 9.544], [6.366, 0.962, 11.35], [9.411, 1.617, 10.104], [9.471, 5.82, 7.776], [0.996, 1.225, 5.958], [10.416, 8.448, 5.225], [8.26, 7.097, 13.904], [2.024, 6.709, 5.882], [6.22, 2.295, 5.62], [6.49, 9.203, 6.167], [7.465, 2.416, 7.936], [5.609, 8.139, 7.023], [10.354, 6.715, 10.044], [2.268, 9.375, 5.842], [1.33, 2.655, 9.907], [5.518, 10.246, 5.433], [4.288, 5.233, 23.672], [0.295, 3.124, 17.977], [6.772, 10.482, 21.904], [8.247, 3.482, 23.291], [4.529, 7.236, 19.554], [5.602, 8.866, 20.133], [5.402, 7.814, 15.036], [1.522, 3.479, 21.906], [4.29, 8.731, 23.669], [6.769, 3.483, 21.909], [9.495, 3.491, 21.704], [4.29, 1.732, 23.669], [3.113, 8.788, 20.26], [5.657, 5.233, 22.199], [4.248, 10.484, 21.712], [0.31, 8.62, 19.899], [5.33, 2.317, 15.083], [1.522, 6.979, 21.908], [1.848, 1.727, 23.719], [9.542, 1.734, 23.658], [2.481, 1.839, 16.003], [0.409, 5.23, 22.191], [8.027, 1.304, 19.134], [7.102, 8.734, 23.72], [1.847, 5.227, 23.721], [5.411, 1.621, 19.994], [9.204, 4.169, 14.861], [4.497, 8.673, 17.94], [9.289, 9.974, 15.844], [0.412, 8.728, 22.188], [4.244, 6.984, 21.713], [0.214, 5.495, 19.9], [2.972, 1.697, 19.37], [10.126, 0.146, 17.658], [4.239, 10.382, 19.48], [0.927, 5.557, 16.925], [3.093, 5.92, 16.865], [0.412, 1.728, 22.188], [7.103, 1.731, 23.719], [10.124, 7.976, 15.95], [2.508, 7.035, 18.576], [9.332, 10.377, 19.556], [1.264, 1.416, 18.312], [1.848, 8.73, 23.719], [9.325, 5.396, 12.151], [6.771, 6.982, 21.909], [1.525, 10.48, 21.903], [7.265, 2.728, 15.067], [7.299, 3.343, 16.984], [8.436, 8.699, 19.074], [9.541, 5.235, 23.665], [4.161, 3.487, 19.581], [9.542, 8.731, 23.66], [8.248, 6.98, 23.292], [4.242, 3.488, 21.714], [9.495, 6.983, 21.704], [7.1, 5.232, 23.722], [2.993, 3.478, 23.298], [8.249, 10.481, 23.289], [5.66, 1.732, 22.197], [9.498, 10.483, 21.704], [2.995, 10.478, 23.295], [4.983, 6.066, 17.635], [6.851, 5.252, 17.912], [0.337, 1.249, 20.0], [9.68, 5.913, 15.888], [2.994, 6.978, 23.298], [5.66, 8.733, 22.197], [5.286, 9.398, 16.375], [8.194, 1.101, 15.496], [9.01, 5.775, 17.875], [8.995, 6.916, 19.601], [7.059, 7.453, 15.157], [8.97, 3.99, 13.108], [7.108, 6.374, 19.482], [0.947, 10.078, 15.172], [7.314, 3.499, 13.212], [4.725, 5.32, 20.149], [0.838, 4.67, 18.494], [5.622, 0.48, 17.696], [3.972, 2.868, 16.017], [2.632, 4.456, 18.518], [3.146, 2.84, 11.773], [2.441, 0.455, 14.857], [6.575, 2.039, 18.346], [2.259, 10.036, 18.172], [2.595, 0.836, 13.171], [2.637, 7.495, 15.654], [3.452, 4.458, 15.601], [8.999, 9.526, 13.887], [4.651, 2.936, 17.617], [3.876, 10.132, 15.288], [6.321, 3.733, 19.21], [7.46, 8.932, 16.143], [1.208, 7.974, 14.631], [7.442, 5.982, 16.004], [1.859, 8.587, 19.074]]}, "run_times": ["melt and quench of 2 cells with the learned potential PET-MAD, 64 runs (169 atoms): 3,325 to 6,371 s each on 4 vCPUs (AMD EPYC, Intel Xeon).", "r²SCAN relaxation, 128 runs (169 atoms): 109 to 1,990 s each on 16 vCPUs (AMD EPYC, Intel Xeon).", "HSE06 single point, 4 runs (169 atoms): 419 to 728 s each on 16 vCPUs (AMD EPYC, Intel Xeon)."]}